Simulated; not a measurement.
{"formula": "LaCuOS", "space_group": "P4/nmm", "property": "the band gap in the modified Becke–Johnson potential, a semilocal stand-in for a hybrid", "method": {"name": "the mBJ potential, starting from the crystal as relaxed in r²SCAN", "program": "VASP 6.6.1", "run_in": "mBJ", "in_general": "Tran and Blaha's potential (2009) is made for gaps. It is self-consistent on the ground state's structure and magnetic order, without spin–orbit coupling. In our tests against measured gaps, it erred by 0.2 eV without bias for 29 common s–p semiconductors, where r²SCAN was 0.55 too low. mBJ averaged 0.7 too low for wide-gap insulators, 0.4 for empty d shells and 1.3 for copper(I). Open d shells can be far off. VASP gives the potential and its levels, and our own scripts find the band edges.", "caveats": ["The authors of mBJ fitted its two parameters to the measured band gaps of 23 solids, and this crystal may have been among them."]}, "values": {"band_gap_in_mBJ_in_eV": 1.93, "excess_of_the_least_direct_gap_over_the_band_gap_in_mBJ_in_eV": 0}, "structure": {"origin_choice": 2, "cell": {"a": 3.98, "c": 8.536}, "sites": [["La", "2c", 0.25, 0.25, 0.3515], ["Cu", "2a", 0.75, 0.25, 0], ["O", "2b", 0.75, 0.25, 0.5], ["S", "2c", 0.25, 0.25, 0.8419]], "relaxed_in": "r²SCAN", "starting_structure": "a measured one from the Crystallography Open Database"}, "notes_on_the_results": {"notes": ["Band gap in mBJ, by VASP, on the structure that r²SCAN gave: 1.93 eV, direct, at Γ.", "The potential's strength c, which follows from the cell's mean of |∇ρ|/ρ, is 1.29. Becke and Johnson's own potential has c = 1.", "Band gap in r²SCAN itself, by our DFT code in the ground state: 1.93 eV, direct, at Γ."]}, "run_times": {"this_calculation": ["VASP, mBJ ground state and band-edge search (8 atoms, 64 k-points): 2.7 min on 16 vCPUs (Intel Xeon)."]}}